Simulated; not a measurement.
{"formula": "C14H14O2", "space_group": "P-1", "property": "band gap under pressure", "method": {"name": "r²SCAN+rVV10, from cells of slightly less and more volume with the shape and atoms relaxed, at 0 K", "program": "dft", "known_error": "In our tests of r²SCAN on nine mostly stiff crystals without moments, the gap's dE/d ln V was on average 1.0 eV from the measured one and its dE/dP 7 meV per GPa, though a soft crystal's error per GPa can be many times that."}, "notes": ["Its molecules, chains or layers are only weakly bound to one another, so the modulus, and any slope per GPa, is rough.", "The remaining notes are on the crystal's structure and ground state.", "In a crystal of molecules, the gap in r²SCAN+rVV10 was typically 35 to 45% narrower than by G₀W₀ in our tests."], "values": {"gap_slope_with_pressure_meV_per_GPa": -182, "gap_slope_with_log_volume_eV": 2.13, "least_direct_gap_slope_with_log_volume_eV": 2.13, "hydrostatic_bulk_modulus_GPa": 11.7}, "structure": {"cell": {"a": 5.172, "b": 9.764, "c": 10.857, "alpha": 88.9, "beta": 107.29, "gamma": 102.98}, "sites": [["C", "2i", 0.0372, 0.3302, 0.196], ["C", "2i", 0.0627, 0.3185, 0.9806], ["C", "2i", 0.0914, 0.3477, 0.7649], ["C", "2i", 0.1407, 0.9819, 0.3298], ["C", "2i", 0.1703, 0.8859, 0.4398], ["C", "2i", 0.1923, 0.7779, 0.0596], ["C", "2i", 0.2027, 0.9596, 0.222], ["C", "2i", 0.1812, 0.3729, 0.1071], ["C", "2i", 0.2212, 0.7641, 0.8421], ["C", "2i", 0.2176, 0.714, 0.2836], ["C", "2i", 0.3035, 0.8315, 0.1981], ["C", "2i", 0.3345, 0.8169, 0.9693], ["C", "2i", 0.2997, 0.6592, 0.5232], ["C", "2i", 0.3171, 0.7707, 0.4246], ["H", "2i", 0.0361, 0.1627, 0.5513], ["H", "2i", 0.0644, 0.075, 0.3391], ["H", "2i", 0.0856, 0.6169, 0.5224], ["H", "2i", 0.1264, 0.3719, 0.2953], ["H", "2i", 0.1781, 0.0349, 0.1466], ["H", "2i", 0.2843, 0.9468, 0.5312], ["H", "2i", 0.3356, 0.7958, 0.7734], ["H", "2i", 0.3186, 0.6288, 0.2747], ["H", "2i", 0.3809, 0.4476, 0.1339], ["H", "2i", 0.3832, 0.5714, 0.504], ["H", "2i", 0.4215, 0.7033, 0.6202], ["H", "2i", 0.4621, 0.1794, 0.5585], ["H", "2i", 0.5388, 0.8878, 1.0008], ["H", "2i", 0.5317, 0.8587, 0.2242], ["O", "2i", 0.214, 0.3629, 0.8952], ["O", "2i", 0.2397, 0.3881, 0.6979]], "relaxed_in": "r²SCAN+rVV10", "starting_structure": "a measured one from the Crystallography Open Database"}, "ground_state": {"method": "r²SCAN+rVV10", "program": "dft", "energy_above_hull_meV_per_atom": 165, "band_gap_eV": 3.97, "magnetic_order": "none"}, "notes_on_the_results": {"notes": ["With 2% less and more volume (steps of 0.02 in ln V), and the shape and atoms relaxed, the pressure changes by +0.25 and −0.21 GPa, which is a bulk modulus of 11.7 GPa. Each 1% of volume changes a by 0.20%, b by 0.33% and c by 0.24%, and the angles too.", "The r²SCAN+rVV10 gap changes by −43 meV when squeezed and by +42 meV when stretched, so dE/d ln V is 2.13 eV and dE/dP is −182.5 meV per GPa.", "The gap stays direct, so the least direct gap has nearly the same slope.", "The remaining notes are on the crystal's structure and ground state.", "Its volume ends 7% smaller than in the measured structure from which it began. The calculation leaves out thermal and zero-point expansion."]}, "run_times": {"this_property": ["r²SCAN+rVV10 relaxation in a fixed cell, 11 runs (60 atoms, 84 k-points): from 27 s (1 step) to 3.2 min (10 steps) on 16 vCPUs (Intel Xeon), summing to 21 min.", "r²SCAN+rVV10 single point with band energies, 3 runs (60 atoms): from 10 s to 28 s (both of those: 20 k-points, bands at 35 k-points) on 16 vCPUs (Intel Xeon), summing to 52 s.", "Together these used 5.7 vCPU-hours."]}}